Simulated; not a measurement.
{"formula": "C14H16F2N2O3", "space_group": "P-1", "property": "band gap", "method": {"name": "HSE06, without phonons or spin–orbit coupling, but for the values that name the coupling", "program": "dft", "known_error": "In our tests on crystals of molecules or rare-gas atoms, HSE06's gap was 2 to 4.6 eV narrower than our G₀W₀'s and 3.8 narrower than one measured band gap, though 0.3 above one edge of absorption."}, "notes": ["Coordinates of k are in the reciprocal axes of the conventional cell."], "structure": {"cell": {"a": 8.396, "b": 8.479, "c": 9.628, "alpha": 104.17, "beta": 96.19, "gamma": 98.45}, "sites": [["C", "2i", 0.0034, 0.0567, 0.2094], ["C", "2i", 0.0736, 0.7939, 0.202], ["C", "2i", 0.0808, 0.2335, 0.9102], ["C", "2i", 0.1398, 0.0682, 0.8805], ["C", "2i", 0.1717, 0.5888, 0.4725], ["C", "2i", 0.213, 0.3717, 0.9053], ["C", "2i", 0.2664, 0.0588, 0.3398], ["C", "2i", 0.267, 0.1542, 0.48], ["C", "2i", 0.2826, 0.6459, 0.8964], ["C", "2i", 0.3272, 0.5135, 0.2703], ["C", "2i", 0.4024, 0.2558, 0.5667], ["C", "2i", 0.418, 0.0695, 0.2927], ["C", "2i", 0.4411, 0.8327, 0.626], ["C", "2i", 0.447, 0.734, 0.4859], ["H", "2i", 0.0484, 0.7472, 0.2948], ["H", "2i", 0.0465, 0.2645, 1.0189], ["H", "2i", 0.0773, 0.5052, 0.3904], ["H", "2i", 0.1233, 0.6979, 0.5233], ["H", "2i", 0.1706, 0.737, 0.1554], ["H", "2i", 0.182, 0.0334, 0.9781], ["H", "2i", 0.2023, 0.525, 0.5557], ["H", "2i", 0.2057, 0.4533, 0.215], ["H", "2i", 0.218, 0.7457, 0.888], ["H", "2i", 0.2415, 0.0701, 0.8183], ["H", "2i", 0.3431, 0.6104, 0.8019], ["H", "2i", 0.3296, 0.8316, 0.6725], ["H", "2i", 0.3908, 0.5749, 0.1997], ["H", "2i", 0.373, 0.6778, 0.9934], ["H", "2i", 0.3935, 0.417, 0.2911], ["H", "2i", 0.3902, 0.3245, 0.674], ["O", "2i", 0.0139, 0.2072, 0.2438], ["O", "2i", 0.1573, 0.51, 0.8992], ["O", "2i", 0.3553, 0.3601, 0.9079], ["N", "2i", 0.1215, 0.9741, 0.2476], ["N", "2i", 0.3111, 0.6313, 0.4033], ["F", "2i", 0.1248, 0.1479, 0.5331], ["F", "2i", 0.4248, -0.0188, 0.1571]], "relaxed_in": "r²SCAN+rVV10", "starting_structure": "a measured one from the Crystallography Open Database"}, "values": {"band_gap_eV": 4.45, "gap_type": "indirect", "valence_top_at": "zone-boundary point k = (0.5, 0, 0)", "conduction_bottom_at": "zone-boundary point k = (0.5, −0.5, 0)", "least_direct_gap_eV": 4.5, "least_direct_gap_at": "zone-boundary point k = (0.5, 0, −0.5)", "band_gap_with_spin_orbit_eV": 4.45}, "ground_state": {"method": "r²SCAN+rVV10", "program": "dft", "energy_above_hull_meV_per_atom": 259, "band_gap_eV": 3.6, "magnetic_order": "none"}, "notes_on_the_results": {"notes": ["Spin–orbit coupling doesn't change the gap in r²SCAN on this structure, and so is taken not to change HSE06's.", "The remaining notes are on the crystal's structure and ground state.", "Its volume ends 8% smaller and its cell's c ends 9% shorter than in the measured structure from which it began. The calculation leaves out thermal and zero-point expansion."]}, "run_times": {"this_property": ["HSE06 single point with band energies (74 atoms, 12 k-points, bands at 9 k-points): 44 s on 32 vCPUs (Intel Xeon).", "r²SCAN single point, 2 runs (74 atoms): 19 s (18 k-points) and 20 s (72 k-points) on 16 vCPUs.", "r²SCAN single point with band energies, 2 runs (74 atoms, 18 k-points, bands at 98 k-points): 51 to 83 s each on 16 vCPUs (Intel Xeon).", "r²SCAN+SOC single point with band energies (74 atoms, 18 k-points, with a search for the band edges over many further k-points): 62 s on 16 vCPUs (Intel Xeon).", "Together these used 86 vCPU-minutes.", "Of these, the runs added for a study of the band edges with spin–orbit coupling (methods run: r²SCAN, r²SCAN+SOC) used 63 vCPU-minutes.", "A calculation may also rest on runs that weren't added for it."]}}